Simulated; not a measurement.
{"film": "amorphous InGaZnO₄ (cooled at 3 K/ps)", "defect": "one added H", "series": "Added H atoms in amorphous InGaZnO₄ (cooled at 3 K/ps), from site to site", "method": "Plane-wave PAW DFT in our DFT code, at the one k-point (¼, ¼, ¼) and at the film's own fixed lattice. r²SCAN found the structures, with the middle of a smooth cutoff at 330 eV in the searches and then at 540 eV. HSE06, DD-PBE0 and HISS are single points at those structures, at 510 eV. DD-PBE0 has 1/ε∞ = 0.275 of exact exchange, by the film's calculated ε∞, and HISS is a double range-separated hybrid. An even number of electrons was relaxed without spin, and then tested for a lower magnetic state in r²SCAN, but in the hybrids only at saddles with a narrow gap. \"HSE06, relaxed\" is no single point, but has each structure converged again in HSE06. At each charge DFT relaxed starting structures about the site, and for a full shell that stayed there a learned potential proposed more. The lowest form at the site was taken, which needn't be the lowest in the cell. Where hops were searched, it then settled, step by step, into any lower minimum that it reaches with its electrons kept, either over less than 0.2 eV or, if that minimum is no hop away, by a way no higher than its lowest hop. Values are for the settled form unless they say otherwise. H was searched throughout one sphere, of radius 3.5 Å about an O, so its forms lie at different places. At +1 it's a hydroxyl. At −1 it was searched as H⁻ on metal, and separately as a hydroxyl beside two electrons that metals trap within 4.2 Å of the H, and a level takes the lower of those in each method unless it says otherwise. That second search mostly began by drawing two metals together as the O between them made way. It had no learned potential, hops or settling, so how fast its form arises is unknown, and charge 0 wasn't started from it. A formation energy has the Fermi level at the conduction edge, counts O from ½O₂ and H from ½H₂ at rest, and has Kumagai and Oba's correction for a charge's images. A level (q/q′) is the Fermi level at which those charges tie. Levels are counted from the same method's conduction edge in the perfect cell, with its atoms at rest, so a negative one is in the gap and a positive one in the band. That edge is at Γ, from a 2×2×2 mesh. Electrons that spread over more than a quarter of the atoms are the band's, and give no value. Atoms' shares and charges, lengths and harmonic wavenumbers are r²SCAN's. A free energy adds the ideal gas and three modes for each atom that comes or goes, and no other change in the film's vibrations or edges. To see whether the glass itself had relaxed, each full shell's form was undone, with any missing O put back in the best of up to 25 holes. A form one hop away wasn't, and may include such a gain. It's the end of one of the lowest few hops, and others may end lower. In, Ga and Zn count as bonded to O within 2.65, 2.35 and 2.5 Å, and to H within 2.45, 2.2 and 2.25. A bond to O is broken or made if it passes that by 0.15 Å on both sides. Coordinates are in Å from the O, the vacant site, the H or the middle of two H.", "film's_making": "The film is modelled by 8 cubic, periodic and stoichiometric cells of 168 atoms, with no surface and no hydrogen of their own. A learned potential cooled each from a melt, at 3 K/ps from 1,900 to 700 K, at no pressure. r²SCAN relaxed the cells to zero pressure, though a cube keeps a shear stress of about 1 GPa, and aged them: it put a vacancy (neutral, and +2) or a proton at each O, or a hydride beside each metal atom, relaxed, undid that and relaxed again, and kept any form that was over 0.04 eV lower with no O–O or metal–metal bond. A wider search can still find lower ones. A sputtered or ALD film isn't made so, and its structure may differ.", "known_errors": "At 34 sites r²SCAN's search was repeated with twice the effort and another seed. Of their 60 forms, 49 kept their energy within 0.05 eV. Seven came out lower, by up to 0.4 eV (about 30% of r²SCAN's gap), and four higher, by up to 0.75. Forms in five compositions were relaxed again in cells eight times as large, in r²SCAN at the lower cutoff and with no new search. Some bare vacancies then gave their electrons to the band, and fell by 0.4 to 1.5 eV (30% of r²SCAN's gap or more), so the small cell can hold forms that a film wouldn't. They were all three neutral ones whose filled level lay within 0.3 eV of the conduction edge, three of 13 from there to 0.7, and seven of nine at +1 within 0.6, but none of 13 deeper forms. With electrons kept at the defect, 39 levels moved by 0.05 eV (root mean square; 4% of that gap), and 81 formation energies by 0.06, but 20 others, in which more than five atoms move over 0.5 Å, by 0.18 (15%). At the same structures, 16 r²SCAN levels differed in VASP by 0.04 eV, and 40 formation energies by 0.07 (root mean squares; 3 and 5% of the gap). From each method's conduction edge, 29 levels lay on average 0.57 eV higher in r²SCAN than in the RPA with G₀W₀'s edge, and 0.40 higher in HSE06 (19 and 14% of G₀W₀'s gap). DD-PBE0's and HISS's differed from the RPA's by 2 and 5% of it (root mean squares), though their gaps are 17% wider. Those tests were made before the hydroxyl was searched at −1. With about twice the starts its energy stayed within 0.05 eV at 17 of 24 sites, fell at six, by up to 0.3 eV (about 25% of r²SCAN's gap), and rose at one, by 0.4. A site then also starts from the whole cell's other minima, which lowered about one in eight, by a median of 0.3 eV and up to 1.2. Others may be missed by as much. In cells eight times as large, 20 forms with two electrons trapped beside one H were relaxed again too. Five of the nine whose filled level lay over r²SCAN's conduction edge or within 0.3 eV of it gave them to the band, but none of 11 deeper ones. With their electrons kept, their levels moved by 0.05 eV (root mean square; 3% of r²SCAN's gap). With the hydroxyl, 13 r²SCAN levels differed in VASP by 0.02 eV (2% of the gap), and 11 lay on average 0.57 eV over the RPA's, HSE06's 0.36 over, DD-PBE0's 0.04 under and HISS's 0.06 over (19, 12, 1 and 2% of G₀W₀'s gap). The correction for images puts its whole charge at the H, which by a model of two point charges lowers its level by about 0.02 eV.", "lab_check": "We found no measured thermodynamic level or formation energy of this defect in an amorphous film, so those and their trends with composition are unchecked. r²SCAN and HSE06 make H a shallow donor in crystalline ZnO, In₂O₃ and β-Ga₂O₃, as H or muonium is observed to be, while DD-PBE0 and HISS put its (+1/−1) level 0.3 eV under β-Ga₂O₃'s conduction edge. In dense amorphous InGaZnO₄ each method makes the lowest H⁺ stabler than the lowest H⁻ up to the conduction edge, in all eight cells, and in HSE06 no neutral atom was stable at any of 58 sites, as measured carriers and muons imply. A hydroxyl beside two trapped electrons, which was searched after that check, is stabler than the cell's lowest H⁺ at the edge in one of them in DD-PBE0 and HISS, and in none in r²SCAN or HSE06. With no bar set, H⁻'s filled level there (at the 50 or so sites where it stood out from the valence band) was on average 27% shallower in HSE06 than a measured state that grows with H but may be OH's, and 3 to 6% deeper in HISS and DD-PBE0. Five of hydrogen's harmonic wavenumbers in crystalline ZnO and In₂O₃ were 5.3% from measured ones in r²SCAN (root mean square, with the stretches' anharmonicity taken out), which just misses our bar of 5%. HSE06's gap of amorphous InGaZnO₄ is 21% under measured ones, and DD-PBE0's and HISS's are 8 to 9% over.", "cell": {"atoms": "In24 Ga24 Zn24 O96", "side_Å": 12.85, "film's_density_g/cm³": 5.88}, "site": "cell 3, site 111, an O that was chosen at random, apart from its cell's others", "cell's_gap_eV": {"r²SCAN": 1.47, "HSE06": 2.58, "DD-PBE0": 3.52, "HISS": 3.5, "HSE06, relaxed": 2.67}, "calculated_static_permittivity_in_the_correction": 12.8, "charges": [{"charge": "+1", "starting_structures": "52, of which 21 went to another place or bonding", "hydrogen_is": "a hydroxyl", "hydrogen": [{"nearest_O_Å": 0.991, "next_O_Å": 1.74, "between_those_O_Å": 2.7, "nearest_O's_metals": "Zn at 2.02 Å (4 O), Ga at 2.16 Å (5 O), In at 2.32 Å (6 O)", "Bader_charge_e": 0.61}], "from_the_chosen_site_Å": 3.97, "film's_change": {"furthest_move": "Zn by 1.03 Å", "move_over_0.5_Å": "1 Zn", "bonds_broken": "1 Zn–O", "bonds_made": "1 Zn–O"}, "atoms_within_3.5_Å_xyz": "H 0.00 0.00 0.00; O 0.68 0.72 0.00; O -0.96 -1.39 -0.42; Zn 2.00 -0.15 -1.25; Zn -0.35 -2.19 1.21; In -0.79 2.38 -0.72; O -0.96 1.07 -2.44; Ga 1.34 2.05 1.58; In -2.91 -0.46 -0.34; O -2.56 1.55 -0.05; In -0.28 -2.45 -2.17; O 0.41 1.28 3.02; O 0.08 3.31 0.95; O 1.41 -1.37 -2.83", "H's_wavenumbers_cm⁻¹": [3204, 1081, 907], "formation_energy_eV": {"r²SCAN": -0.98, "HSE06": -0.79, "DD-PBE0": -0.41, "HISS": -0.47, "HSE06, relaxed": -0.76}, "of_which_the_images'_correction_in_r²SCAN_eV": 0.11, "to_add_for_a_free_energy_eV": {"for its H, against 0.05 bar of H₂": {"100 °C": 0.44, "250 °C": 0.56}}}, {"charge": "0", "searched_without": "any start from the hydroxyl beside trapped electrons, which with one electron may be a form too, and the lowest", "starting_structures": "2, of which 2 gave electrons to the conduction band", "no_form": "r²SCAN found none here, and the hybrids weren't tried."}, {"charge": "−1", "searched_as": "H⁻ on metal", "starting_structures": "45, of which 10 went to another place or bonding and 13 gave electrons to the conduction band", "hydrogen_is": "H on metal", "hydrogen": [{"nearest_O_Å": 2.169, "its_metals": "In at 1.80 Å (5 O), Zn at 1.94 Å (4 O), Zn at 2.12 Å (4 O)", "Bader_charge_e": -0.44}], "from_the_chosen_site_Å": 2.18, "film's_change": {"furthest_move": "O by 1.08 Å", "move_over_0.5_Å": "7 O, 4 In, 3 Zn and 1 Ga", "bonds_broken": "3 In–O, 2 Ga–O and 3 Zn–O", "bonds_made": "4 In–O and 7 Zn–O"}, "atoms_within_3.5_Å_xyz": "H 0.00 0.00 0.00; In -1.22 -0.02 1.33; Zn -0.75 1.07 -1.42; Zn 1.50 -1.29 0.75; O 2.06 -0.01 -0.67; Zn 1.60 1.56 0.43; O -2.34 0.21 -0.64; O 0.11 2.57 -0.25; O 0.77 -2.40 -0.89; O 0.40 -1.02 2.44; O -0.53 1.69 2.47; O -0.06 0.17 -3.05; In 1.63 -1.13 -2.45; O -1.78 -2.38 1.25; O 2.22 0.98 2.13", "H's_wavenumbers_cm⁻¹": [1583, 940, 649], "highest_filled_Kohn–Sham_level_with_over_8%_on_H,_where_near_or_over_the_valence_edge_eV": {"r²SCAN": -1.04, "HSE06": -1.93, "DD-PBE0": -2.84, "HISS": -2.73, "HSE06, relaxed": -1.94}, "formation_energy_eV": {"r²SCAN": 1.85, "HSE06": 1.64, "DD-PBE0": 1.22, "HISS": 1.24, "HSE06, relaxed": 1.61}, "of_which_the_images'_correction_in_r²SCAN_eV": 0.03}, {"charge": "−1", "searched_as": "a hydroxyl beside two trapped electrons", "starting_structures": "99, of which 57 gave electrons to the conduction band, 4 trapped their charge elsewhere in the film and 21 went to another place or bonding", "hydrogen_is": "a hydroxyl", "hydrogen": [{"nearest_O_Å": 1.017, "next_O_Å": 1.54, "between_those_O_Å": 2.46, "nearest_O's_metals": "Ga at 1.84 Å (4 O), Ga at 1.99 Å (3 O)", "Bader_charge_e": 0.64}], "trapped_electrons": {"of_the_highest_filled_level": "Ga with 3 O has 23% (and gains 0.68 e), In with 5 O has 16% (and gains 0.45 e)", "closest_of_those_metals": "Ga–In at 2.53 Å, against 3.42 in the perfect film"}, "from_the_chosen_site_Å": 2.74, "film's_change": {"furthest_move": "O by 1.08 Å", "move_over_0.5_Å": "12 O, 3 Zn, 2 Ga and 2 In", "bonds_broken": "2 In–O, 3 Ga–O and 4 Zn–O", "bonds_made": "4 In–O and 4 Zn–O"}, "atoms_within_3.5_Å_xyz": "H 0.00 0.00 0.00; O -0.71 0.73 0.06; O 1.02 -0.90 0.72; Ga -0.14 1.57 1.77; Ga -2.44 0.10 0.18; Zn -0.37 -1.45 1.96; O -0.86 -0.42 -2.41; O 1.64 1.78 1.37; O -2.21 -1.38 1.30; O 1.70 1.28 -2.07; In 2.96 0.02 1.07; O -0.30 0.26 3.13; In 1.59 -2.78 0.13; Ga 0.11 1.06 -3.06; Zn -0.46 -2.23 -2.55", "H's_wavenumbers_cm⁻¹": [2740, 1226, 936], "trapped_electrons'_Kohn–Sham_level_eV": {"r²SCAN": -0.56, "HSE06": -1.21, "DD-PBE0": -2.06, "HISS": -1.79, "HSE06, relaxed": -1.26}, "formation_energy_eV": {"r²SCAN": 1.14, "HSE06": 0.82, "DD-PBE0": 0.4, "HISS": 0.27, "HSE06, relaxed": 0.78}, "of_which_the_images'_correction_in_r²SCAN_eV": 0.09, "relaxed_at_+1,_in_r²SCAN_at_the_lower_cutoff": {"over_the_form_given_at_+1_eV": 1.11, "film's_furthest_atom_from_its_first_place_Å": 1.16}}], "level_(+1/−1)_from_the_conduction_edge_eV": {"r²SCAN": 1.06, "HSE06": 0.81, "DD-PBE0": 0.4, "HISS": 0.37, "HSE06, relaxed": 0.77}, "that_level_with_each_form_at_−1_eV": {"searched as H⁻ on metal": {"r²SCAN": 1.42, "HSE06": 1.22, "DD-PBE0": 0.82, "HISS": 0.85, "HSE06, relaxed": 1.19}, "searched as a hydroxyl beside two trapped electrons": {"r²SCAN": 1.06, "HSE06": 0.81, "DD-PBE0": 0.4, "HISS": 0.37, "HSE06, relaxed": 0.77}}, "stable_charge_at_the_conduction_edge,_before_any_hop": {"r²SCAN": "+1", "HSE06": "+1", "DD-PBE0": "+1", "HISS": "+1", "HSE06, relaxed": "+1"}, "those_methods_agree_on_it": true, "notes": ["At charge +1, it settled outside the places or the bonding that were searched, and the values are for where it went.", "At charge +1, the film doesn't go back once the defect is undone, but in r²SCAN stays 0.14 eV over where it began.", "In the first form at −1, the film doesn't go back once the defect is undone, but in r²SCAN stays 0.41 eV over where it began.", "In the second form at −1, the film doesn't go back once the defect is undone, but in r²SCAN stays 0.17 eV over where it began."], "note_on_the_runs": "A run of rough relaxations has up to four, with the time of all and the steps of the longest.", "run_times": ["rough r²SCAN relaxations of a search, in our DFT code, 34 runs (168 to 169 atoms): 49 to 585 s each on 8 vCPUs (AMD EPYC).", "relaxations with a learned potential, and not DFT, 2 runs (169 atoms): 6 to 8 s each on one shared H100.", "r²SCAN relaxation and single point, in our DFT code, 7 runs (168 to 169 atoms): 168 to 618 s each on 8 vCPUs (AMD EPYC, Intel Xeon).", "single points in HSE06, DD-PBE0, HISS, with the search for lower states, in our DFT code, 3 runs (168 to 169 atoms): 37 to 47 s each on one H200.", "HSE06 relaxation and single point, in our DFT code, 3 runs (168 to 169 atoms): 21 to 24 s each on one H200.", "r²SCAN force constants by finite differences, in our DFT code, 3 runs (169 atoms): 208 to 875 s each on 8 vCPUs (AMD EPYC, Intel Xeon).", "the molecule H₂ in each method, in our DFT code (2 atoms): 149 s on 8 vCPUs (AMD EPYC).", "rough r²SCAN relaxations of a search, in our DFT code, 27 runs (168 to 169 atoms): 137 to 2,605 s each on 4 vCPUs (AMD EPYC, Intel Xeon).", "single points in HSE06, DD-PBE0, HISS, with the search for lower states, in our DFT code (169 atoms): 42 s on one H100.", "HSE06 relaxation and single point, in our DFT code (169 atoms): 23 s on one H100.", "single points in r²SCAN, HSE06, DD-PBE0, HISS, with the search for lower states, in our DFT code (168 atoms): 117 s on one H200.", "single points in HSE06, with the search for lower states, in our DFT code (168 atoms): 40 s on one H200."]}